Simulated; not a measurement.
{"formula": "Li3BiO3", "space_group": "P-1", "property": "spin–orbit splittings at the band edges", "method": {"name": "r²SCAN with spin–orbit coupling", "program": "dft", "known_error": "In our tests on 11 semiconductors with no atom heavier than tellurium, r²SCAN's split-off energies were typically 5% under the measured ones (in Carrier and Wei, arXiv:cond-mat/0403409), while its gaps are usually too narrow, and its spin splittings have had only one test against measurement (Sakano et al., arXiv:1205.3005)."}, "notes": ["The bands, and so the gap, were made self-consistent with spin–orbit coupling, with no atom moved.", "The crystal has an inversion, which with time reversal keeps every level twofold, so no band's spins are split.", "Coordinates of k are in the reciprocal axes of the conventional cell."], "values": {"r²SCAN_gap_without_the_coupling_eV": 2.8, "r²SCAN_gap_with_the_coupling_eV": 2.77, "valence_top_at": "zone-boundary point k = (0.5, 0, 0)", "conduction_bottom_at": "zone-boundary point k = (0, 0, 0.5)", "valence_spin_splitting_meV": 0, "valence_spin_splitting_coefficient_α_eV_Å": 0, "conduction_spin_splitting_meV": 0, "conduction_spin_splitting_coefficient_α_eV_Å": 0}, "structure": {"cell": {"a": 8.982, "b": 9.23, "c": 9.681, "alpha": 65.66, "beta": 72.61, "gamma": 88.91}, "sites": [["Li", "2i", 0.0024, 0.3725, 0.1106], ["Li", "2i", 0.0236, 0.7805, 0.445], ["Li", "2i", 0.0237, 0.2232, 0.9468], ["Li", "2i", 0.0786, 0.9234, 0.6256], ["Li", "2i", 0.1511, 0.6081, 0.6553], ["Li", "2i", 0.1783, 0.9693, 0.1585], ["Li", "2i", 0.1571, 0.0623, 0.7887], ["Li", "2i", 0.186, 0.3527, 0.5942], ["Li", "2i", 0.3424, 0.8816, 0.3595], ["Li", "2i", 0.3994, 0.5868, 0.4972], ["Li", "2i", 0.4205, 0.0132, 0.9134], ["Li", "2i", 0.421, 0.1717, 0.566], ["Bi", "2i", 0.2194, 0.6443, 0.2276], ["Bi", "2i", 0.2491, 0.2101, 0.3063], ["Bi", "2i", 0.3393, 0.759, 0.7974], ["Bi", "2i", 0.343, 0.3429, 0.8598], ["O", "2i", 0.0341, 0.2955, 0.3177], ["O", "2i", 0.0273, 0.7744, 0.2357], ["O", "2i", 0.1182, 0.836, 0.8398], ["O", "2i", 0.1298, 0.448, 0.8828], ["O", "2i", 0.1486, 0.9852, 0.3625], ["O", "2i", 0.1972, 0.5826, 0.4618], ["O", "2i", 0.2117, 0.1636, 0.542], ["O", "2i", 0.2195, 0.1207, 0.9466], ["O", "2i", 0.3595, 0.7464, 0.5828], ["O", "2i", 0.3758, 0.852, 0.142], ["O", "2i", 0.3864, 0.3639, 0.632], ["O", "2i", 0.4606, 0.9798, 0.7237]], "relaxed_in": "r²SCAN", "starting_structure": "a measured one from the Crystallography Open Database"}, "ground_state": {"method": "r²SCAN", "program": "dft", "energy_above_hull_meV_per_atom": 0, "magnetic_order": "none"}, "notes_on_the_results": {"notes": ["Without the coupling, neither edge is a threefold level that lies clear of the other bands, so no split-off energy is given.", "The remaining notes are on the crystal's structure and ground state.", "Without spin–orbit coupling, a wide gap in r²SCAN of an oxide of Bi is typically within about 10% of the measured edge of absorption."]}, "run_times": {"this_property": ["r²SCAN+SOC single point with band energies (56 atoms, 18 k-points, with a search for the band edges over many further k-points): 57 s on 16 vCPUs (AMD EPYC)."]}}